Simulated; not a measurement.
{"formula": "C9H11IO3", "space_group": "P-1", "property": "effective masses", "method": {"name": "r²SCAN+rVV10 without spin–orbit coupling or phonons, as the bare bands' conductivity masses, averaged over each edge's carriers at 300 K", "program": "The DFT code and BoltzTraP2 26.3.1"}, "notes": ["A carrier's mass is the harmonic mean over directions.", "The distance to the next band is the least at one k-point, among the states within 0.1 eV of the edge.", "Spin–orbit coupling on its heavy atoms can change the masses markedly.", "Coordinates of k are in the reciprocal axes of the conventional cell.", "The remaining notes are on the crystal's structure and ground state.", "In a crystal of molecules, the gap in r²SCAN+rVV10 was typically 35 to 45% narrower than by G₀W₀ in our tests."], "values": {"electron_mass_mₑ": 4.4, "electron_masses_by_direction_mₑ": {"at 12° from [11−1]": 2.5, "at 2° from [1−10]": 4.9, "at 10° from [111]": 15}, "electron_density_of_states_mass_mₑ": 5.6, "effective_density_of_conduction_states_at_300_K_per_cm3": 3.3e+20, "conduction_bottom_at": "near k = (0.41, 0.36, −0.53)", "distance_to_the_next_conduction_band_eV": 0.02, "hole_mass_mₑ": 4.1, "hole_masses_by_direction_mₑ": {"at 20° from a": 2.4, "at 21° from [110]": 4.2, "at 11° from the normal to the ab plane": 15}, "hole_density_of_states_mass_mₑ": 4.7, "effective_density_of_valence_states_at_300_K_per_cm3": 2.6e+20, "valence_top_at": "zone-boundary point k = (0, 0, 0.5)", "distance_to_the_next_valence_band_eV": 0.08}, "structure": {"cell": {"a": 7.546, "b": 7.859, "c": 9.294, "alpha": 103.77, "beta": 110.66, "gamma": 102.84}, "sites": [["C", "2i", 0.0216, 0.309, 0.3106], ["C", "2i", 0.0211, 0.4127, 0.7606], ["C", "2i", 0.0809, 0.5137, 0.3422], ["C", "2i", 0.1574, 0.2134, 0.2605], ["C", "2i", 0.1634, 0.9948, 0.8848], ["C", "2i", 0.1837, 0.8037, 0.8339], ["C", "2i", 0.2005, 0.5264, 0.9197], ["C", "2i", 0.214, 0.7293, 0.9757], ["C", "2i", 0.3524, 0.2241, 0.3877], ["H", "2i", 0.0243, 0.7376, 0.2732], ["H", "2i", 0.0164, 0.2812, 0.4196], ["H", "2i", 0.0995, 0.7422, 0.0198], ["H", "2i", 0.194, 0.2637, 0.1706], ["H", "2i", 0.206, 0.6045, 0.4584], ["H", "2i", 0.1959, 0.4692, 0.0153], ["H", "2i", 0.3368, 0.5141, 0.9071], ["H", "2i", 0.3594, 0.8162, 0.0778], ["H", "2i", 0.4201, 0.1324, 0.3358], ["H", "2i", 0.4576, 0.3656, 0.4408], ["H", "2i", 0.4629, 0.8287, 0.8796], ["O", "2i", 0.03, 0.0178, 0.173], ["O", "2i", 0.2968, 0.1437, 0.9666], ["O", "2i", 0.3403, 0.8096, 0.7847], ["I", "2i", 0.3333, 0.1454, 0.5901]], "relaxed_in": "r²SCAN+rVV10", "starting_structure": "a measured one from the Crystallography Open Database"}, "ground_state": {"method": "r²SCAN+rVV10", "program": "dft", "energy_above_hull_meV_per_atom": 197, "magnetic_order": "none"}, "notes_on_the_results": {"notes": ["The remaining notes are on the crystal's structure and ground state.", "Its volume ends 6% smaller than in the measured structure from which it began. The calculation leaves out thermal and zero-point expansion."], "on_the_method": {"known_error": "We have no test on crystals of molecules or on bands as narrow as its electrons' and holes', whose masses depend strongly on the functional, and whose real carriers often hop as small polarons."}}, "run_times": {"this_property": ["r²SCAN+rVV10 single point with band energies, 6 runs (48 atoms, 3×3×3 k-mesh): from 9 s (bands at 1 k-point) to 82 s (bands at 320 k-points) on 16 vCPUs, summing to 3.9 min.", "BoltzTraP2, band interpolation and Boltzmann transport (48 atoms, 8 bands, 406 irreducible k-points): 7 s on 4 vCPUs (AMD EPYC).", "Together these used 63 vCPU-minutes."]}}